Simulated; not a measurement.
{"formula": "Co2TiSn", "space_group": "Fm-3m", "property": "relaxed structure and ground state", "method": {"name": "LDA", "program": "dft", "in_general": "The crystal is relaxed with density functional theory in a plane-wave PAW code, using LDA, the local density approximation, with spin. DFT starts from a learned potential's guess (PET-MAD or PET-OMat) where that lies near the starting structure, and from the starting structure too where the guess goes far. A few collinear magnetic orders are tried wherever a moment survives, and the relaxation keeps the starting symmetry unless such an order lowers it. All this is at 0 K, for perfectly ordered crystals, without zero-point energy, spin–orbit coupling, a Hubbard U or long-range dispersion forces.", "caveats": ["Its PAW files were made for PBE, and in tests two programs' LDA formation energies typically differed by 0.01 eV per atom, and by 0.02 in oxides."]}, "values": {"volume_Å3_per_atom": 13.09, "density_g_per_cm3": 9.02, "formation_energy_eV_per_atom": -0.421, "band_gap_eV": 0.0, "magnetic_order": "ferromagnetic", "net_spin_moment_μB_per_formula_unit": 1.7, "largest_atomic_spin_moment_μB": 0.85}, "structure": {"cell": {"a": 5.938}, "sites": [["Co", "8c", 0.25, 0.25, 0.25], ["Ti", "4a", 0, 0, 0], ["Sn", "4b", 0.5, 0.5, 0.5]], "relaxed_in": "LDA", "starting_structure": "a measured one from the Crystallography Open Database", "before_relaxation": {"space_group": "Fm-3m", "cell": {"a": 6.076}, "sites": [["Co", "8c", 0.25, 0.25, 0.25], ["Ti", "4a", 0, 0, 0], ["Sn", "4b", 0.5, 0.5, 0.5]]}}, "measured": ["Measured at an unlisted temperature: a = 6.076 Å (Journal of Magnetism and Magnetic Materials 30, 374, 1983; COD 1525529). The relaxed volume is 6.7% smaller."], "notes_on_the_results": {"notes": ["Relaxed Co₂TiSn: space group Fm-3m, 4 atoms in the primitive cell, 13.09 Å³ per atom, 9.02 g/cm³", "Neighbours: Co has 4 Ti at 2.57 Å, 4 Sn at 2.57 Å and 6 Co at 2.97 Å. Ti has 8 Co at 2.57 Å and 6 Sn at 2.97 Å. Sn has 8 Co at 2.57 Å and 6 Ti at 2.97 Å.", "Formation energy: −0.421 eV per atom, from ferromagnetic hcp Co (space group P6_3/mmc), ω-Ti (space group P6/mmm; LDA puts this form 24 meV per atom lower than hcp Ti) and white Sn (space group I4_1/amd; LDA puts this form 18 meV per atom lower than grey Sn).", "Magnetism: ferromagnetic, with a net moment of 1.70 μB per formula unit (μ₀M = 0.379 T). The moments within atomic spheres, whose radii are about 0.4 of each atom's shortest bond and so grow with it, are Co 0.85 μB.", "This is the lowest state found from eight collinear starts. On the structure relaxed from parallel spins, rougher runs with fewer k-points give the states these energies in meV per Co, by the share of Co–Co pairs that are opposed: parallel, 0; 1/6 at 2.97 Å (0.7 μB on Co), +13.5; half at 2.97 Å (0.5 μB on Co), +17.2; half at 2.97 Å (0.2 μB on Co), +24. With each relaxed and with the full k-points, the best other state lies 6.7 meV per Co higher. The best other state turns over less often than the simplest orders do, as with two layers up and two down, or unevenly, as with one spin in four. The lowest of those simplest orders lies at +23 meV per Co with the full k-points. The list leaves out further states, from +25 up.", "Band gap (LDA): none, so it is a metal. The density of states at the Fermi level, averaged over about 0.1 eV, is 0.81 per eV per atom. Its spin polarisation is 7%, in favour of the minority spin. It isn't a half-metal: the minority spin has a gap of 0.14 eV, but the Fermi level lies 0.11 eV above it."]}, "run_times": {"this_calculation": ["LDA single point, 6 runs: from 3 s (4 atoms, 9×9×9 k-mesh, light settings) to 13 s (16 atoms, 216 k-points, spin-polarised, light settings) on 4 vCPUs (AMD EPYC), summing to 31 s.", "LDA single point (16 atoms, 1,024 k-points, spin-polarised): 95 s on 16 vCPUs (Intel Xeon).", "LDA relaxation, 4 runs (4 atoms): from 3 s (9×9×9 k-mesh, 4 steps) to 9 s (16×16×16 k-mesh, spin-polarised, 4 steps) on 4 vCPUs (AMD EPYC), summing to 23 s.", "LDA relaxation (16 atoms, 196 k-points, spin-polarised, 5 steps): 35 s on 16 vCPUs (Intel Xeon).", "LDA single point, 5 runs (spin-polarised, light settings): from 5 s to 11 s (both of those: 4 atoms, 9×9×9 k-mesh) on 4 vCPUs (AMD EPYC), summing to 37 s.", "LDA relaxation, 2 runs (8 atoms, 392 k-points, spin-polarised, 6 steps): 67 to 78 s each on 4 vCPUs (AMD EPYC).", "LDA single point with band energies, 3 runs (4 atoms, 16×16×16 k-mesh, spin-polarised): from 8 s (bands at 145 k-points) to 9 s (bands at 5 k-points) on 4 vCPUs, summing to 25 s.", "Together these used 52 vCPU-minutes."]}}